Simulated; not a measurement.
{"formula": "Na3Ca2PaSe6", "space_group": "C2/m", "property": "orbital make-up of the electronic states", "method": {"name": "r²SCAN+rVV10, with Löwdin's projections of the states", "program": "our DFT code", "known_error": "In our tests on 61 crystals, our DFT code and VASP agreed within 0.05 eV on a centre and 1 point on a share nine times in ten, but another choice of orbitals often changes a share by 10 to 60% of itself, and typically moves a centre by 0.1 eV, or by 0.3 for an early metal's d and 0.7 for a metal's p."}, "notes": ["Our DFT code projects the states on free atoms' orbitals, made orthogonal by Löwdin's method, and our own script averages over energy, so counts and shares are approximate.", "A shell's centre is the mean energy of the middle 80% of its filled states, over all its element's atoms, and its marks are the means around their 10% and 90% points. Its count includes its share of the bonds, so a formally empty shell has one too.", "Energies are from the valence-band top, and states are counted down to −12 eV, or −17 for Pa 6d and Se 4p. A shell may have gaps between its marks, so its centre is a mean and needn't be a level. Weight in a distant band can pull a mark far out, and the centre too.", "In reality the 5f states of Pa are much changed by spin–orbit coupling and by correlation, which are left out, so their figures are only a rough guide.", "The shares of the highest filled and the lowest empty state are means over any states that are degenerate with them. Those within 0.3 eV can differ, since a flatter band nearby can outweigh that state.", "The rest of the states lies in shells that aren't named, such as most elements' outer s, or in no orbital, as between the atoms. Most metals' empty p shells aren't projected on, so their neighbours' counts and shares take in part of that weight.", "The empty d shell of Ca is projected on for the shares, and not for the counts.", "The d shells of Ca and Pa are wide enough to take in part of the neighbours' states, so their weight in the filled states can be too high.", "These states are calculated without spin–orbit coupling, which would split Se 4p.", "The remaining notes are on the crystal's structure and ground state.", "Few compounds of Pa have been made, so a missing competing phase is likelier than usual.", "The gap in r²SCAN+rVV10 is typically 20 to 30% too narrow, by our tests.", "With spin–orbit coupling a gap in r²SCAN+rVV10 is usually too narrow, so it needn't be nearer the real one than the gap without."], "values": {"filled_shells": {"Pa 6d": {"electrons_per_atom": 2.8, "centre_eV": null, "lower_mark_eV": null, "upper_mark_eV": -1.2}, "Pa 5f": {"electrons_per_atom": 1.7, "centre_eV": -0.67, "lower_mark_eV": -2.1, "upper_mark_eV": -0.2}, "Se 4p": {"electrons_per_atom": 4.9, "centre_eV": -1.19, "lower_mark_eV": -2.4, "upper_mark_eV": -0.3}}, "shares_within_0.3_eV_of_the_valence_band_top_percent": {"Se 4p": 86, "Pa 5f": 8, "Ca 3d": 3, "Pa 6d": 1, "the rest": 2}, "shares_within_0.3_eV_of_the_conduction_band_bottom_percent": {"Pa 5f": 94, "Se 4p": 3, "Ca 3d": 2, "the rest": 1}, "shares_of_the_highest_filled_state_percent": {"Se 4p": 90, "Pa 5f": 8, "Pa 6d": 1, "Ca 3d": 1, "the rest": 1}, "shares_of_the_lowest_empty_state_percent": {"Pa 5f": 97, "Ca 3d": 2, "the rest": 1}}, "structure": {"cell": {"a": 7.218, "b": 12.5, "c": 7.239, "beta": 109.48}, "sites": [["Na", "2a", 0, 0, 0], ["Na", "4g", 0, 0.3301, 0], ["Ca", "4h", 0, 0.1665, 0.5], ["Pa", "2d", 0, 0.5, 0.5], ["Se", "4i", 0.2613, 0, 0.7323], ["Se", "8j", 0.2368, 0.3413, 0.7346]], "relaxed_in": "r²SCAN+rVV10", "starting_structure": "a calculated one from the Alexandria database"}, "ground_state": {"method": "r²SCAN+rVV10", "program": "our DFT code", "energy_above_hull_meV_per_atom": 0, "magnetic_order": "none"}, "notes_on_the_results": {"notes": ["Part of Pa 6d lies far down, among the s bands, which pull its lower mark down to −11.4 eV, and can pull its centre too, which comes out at −3.30 eV, so neither is given as a value."]}, "run_times": {"this_property": ["Our DFT code, r²SCAN+rVV10 single point with density of states, 2 runs (12 atoms, 100 k-points, 800-point k-mesh for the density of states): 24 to 26 s each on 16 vCPUs (AMD EPYC).", "Of these, the runs added for the analysis of the shells (methods run: r²SCAN+rVV10) used 6.4 vCPU-minutes.", "Of these, the runs added for the analysis of the band edges (methods run: r²SCAN+rVV10) used 6.9 vCPU-minutes.", "A calculation may also rest on runs that weren't added for it."]}}